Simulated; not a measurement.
{"formula": "Rh3Ir2Cu", "space_group": "P4/mmm", "property": "optical response and colour of a metal", "method": {"name": "r²SCAN", "program": "dft", "known_error": "In our tests on 21 metals, its reflectance near 633 nm missed the measured one by 4 percentage points in the median, but by 19 to 28 in copper, TiN and AuAl₂, and in an earlier test by 38 in VN."}, "notes": ["The spectrum is that of independent particles, without local fields or spin–orbit coupling. The free electrons' damping isn't calculated, but taken as 0.1 eV. The transitions between bands are smeared by 0.1 eV, and their lifetimes, which would smooth peaks and dips, are left out.", "A reflectance is a flat surface's at normal incidence, and the colour is that of its mirror reflection in daylight. They and ε are means over polarisations. The film is free-standing and has that mean ε, and the sunlight is AM1.5G. The sphere is far smaller than the wavelength, and a value for a range is a mean over photon energy.", "The lowest plasmon is taken as the first energy at which ε₁ rises through zero with an ε₂ under 2, or under 5 if that zero is sharp."], "values": {"unscreened_plasma_energy_of_free_electrons_eV": 7.01, "least_unscreened_plasma_energy_over_polarisations_eV": 6.26, "polarisation_of_plasmon_and_onset": "across c", "lowest_plasmon_eV": null, "interband_onset_eV": null, "reflectance_percent": {"450 nm": 74, "550 nm": 79, "633 nm": 78, "650 nm": 78}, "permittivity_at_633_nm": {"ε1": -30, "ε2": 36}, "interband_ε2": {"0.5 eV": 184, "0.75 eV": 112, "1 eV": 78, "1.25 eV": 60, "1.5 eV": 50, "2 eV": 34, "3 eV": 16, "5 eV": 4.6}, "plasmonic_quality_−ε1/ε2_at_633_nm": 0.84, "colour_CIELAB": {"L*": 91, "a*": -1, "b*": 3, "C*": 4}, "sunlight_absorbed_by_an_opaque_piece_percent": 20, "daylight_through_a_10_nm_film_percent": 11, "width_of_hyperbolic_range_eV": 0.0, "absorption_of_a_small_sphere_in_water_um2_per_um3": {"400 to 700 nm": 7.7, "700 to 1350 nm": 1.8}, "mean_interband_ε2_from_800_to_2500_nm": 88}, "structure": {"cell": {"a": 2.701, "c": 11.152}, "sites": [["Rh", "1a", 0, 0, 0], ["Rh", "2g", 0, 0, 0.3385], ["Ir", "2h", 0.5, 0.5, 0.1731], ["Cu", "1d", 0.5, 0.5, 0.5]], "relaxed_in": "r²SCAN", "starting_structure": "a calculated one from the Alexandria database"}, "ground_state": {"method": "r²SCAN", "program": "dft", "energy_above_hull_meV_per_atom": 31, "magnetic_order": "none"}, "notes_on_the_results": {"notes": ["The free electrons' plasma energy is 7.01 eV (7.4 across c and 6.3 along c). The plasmon is given for light polarised across c, where the crystal conducts best. That polarisation's ε₁ first rises through zero at 8.80 eV, but with an ε₂ of 2.6 that is too damped to count as a plasmon. With such a loss a zero counts only if its width is under a fifth of its energy, and this one's width is 5.25 eV. That polarisation has no plasmon up to 24 eV.", "For light polarised across c, the ε₂ of the transitions between bands is already over 1 at 0.3 eV, the lowest energy that is looked at, so no onset is given.", "At 633 nm, depending on the polarisation, it reflects 81% across c and 73% along c, a contrast of 8 points.", "The absorption of a small sphere of it in water has no strong, clear peak between 0.5 and 5 eV, but rises to 83 μm² per μm³ by 5 eV. The sphere's plasmon needs ε₁ near −3.5 and a small ε₂."]}, "run_times": {"this_property": ["r²SCAN single point with independent-particle optics (6 atoms, 726 k-points, 363-point k-mesh for the optics, 106 bands, k·p interpolation between the k-points): 67 s on 4 vCPUs (AMD EPYC)."]}}